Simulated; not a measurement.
{"material": "amorphous SiO₂/largely crystalline HfO₂ with an oxide layer of 75% Sc and 25% Al", "family": "dipole layers between amorphous silica and largely crystalline hafnia", "design": {"dopant": "Sc", "codopant": "Al", "share": 25}, "added_cations_1e14_per_cm2": {"Al": 1.81, "Sc": 5.44}, "method": "Learned potentials made this structure. NEP89 quenched the two films, and PET-MAD relaxed them, and then, with every mass set to 25 u, melted the middle of the stack at 5000 K, held it at 3200 K for 4.5 ps, cooled it to 1400 K in 9 ps and then to 100 K, and relaxed it. r²SCAN at 500 eV (PAW, Γ point, dipole correction) then relaxed it for up to 12 steps, towards 0.12 eV/Å. Atoms tagged 0 stayed where the potentials put them, and those tagged 2 moved as one body. The undoped stacks' and crystalline oxides' values were calculated beforehand in the DFT code, with the same PAW files. A threshold shift is the vacuum step of a blank, which is the same stack with a layer of HfO₂, less this stack's.", "check_against_measurements": "This method missed its check: for six elements, differences between mean shifts were 0.32 V off, where 0.25 was allowed and predicting no change gives 0.44. That supports a large change's direction, and not its size. The other quantities are unchecked. Measured with Al alone, in other stacks: +40 mV for each 10¹⁴/cm² (Suarez-Segovia et al., IEEE Electron Device Letters), and +0.12 V for 0.56 nm of its oxide (Zheng et al., IEEE Transactions on Electron Devices, 2022). Measured with Sc alone, in other stacks: −0.05 V for a whole film of its oxide, with fixed charge taken out (Adachi et al., ECS Transactions 11(4), 157, 2007).", "limits": "There is no silicon channel, gate metal or fixed charge, and the layer was put at the interface by hand. The potentials have no explicit long-range electrostatics. PET-MAD's energies favour large dipoles more than r²SCAN's do, so it probably exaggerates differences between layers. The slab's free faces can set its gap. The melt's height is fixed by an assumed volume for each oxide, which the added thickness mostly repeats.", "note": "This is one small glass. Its step scatters from glass to glass by 0.6 to 1.2 V, depending on the layer, so only the mean of many is a prediction. A state's shares are as the DFT code divides it among the atoms, and another division would give other shares.", "zero_of_the_shifts": "The blank only adds HfO₂ to HfO₂, which should shift nothing, yet its vacuum step lies 0.26 ± 0.05 V from that of the stack with no layer, for an unknown cause. So the zero of these shifts is unsure by about that much, and those from the blank were mostly more negative than the measured ones. This layer's mean shift is negative from the blank and positive from the stack with no layer, so the calculation doesn't show which way it moves a threshold.", "threshold_shift_of_all_cells_V": {"mean": -0.063, "standard_error": 0.067, "cells": 127, "mean_from_the_stack_with_no_layer": 0.198}, "r2SCAN": {"vacuum_step_hafnia_less_silica_eV": -0.717, "slab_gap_eV": 4.28, "highest_filled_state_shares": {"O": 0.95, "Si": 0.01, "Hf": 0.02, "Sc": 0.01, "Al": 0.0}, "lowest_empty_state_shares": {"O": 0.25, "Si": 0.01, "Hf": 0.12, "Sc": 0.62, "Al": 0.0}, "threshold_shift_V": -0.868, "largest_force_left_eV_per_angstrom": 0.18, "dopants": {"Al": {"effective_coordination_number": 3.92, "oxygen_bond_angstrom": 1.758, "share_of_its_oxygens_on_Si": 0.5, "share_of_its_oxygens_on_Hf": 0.38}, "Sc": {"effective_coordination_number": 5.09, "oxygen_bond_angstrom": 2.1, "share_of_its_oxygens_on_Si": 0.12, "share_of_its_oxygens_on_Hf": 0.88}}, "Si_O_Si_bridges": 44, "oxygens_on_one_Si": 8, "O_O_bonds": 0}, "structure_from_the_learned_potentials": {"cell_angstrom": [10.5, 10.5, 29.0], "elements": "O O Si O O O O Si O O O Si O O O Si O Si Si O O O O O O O Si O Si Si O O O Si O O Si O Si O Si O O O O Si O O Si O Si O O O O Si O O Si O O Si Si O O Si Si O Si Si O O O Hf O Hf O Hf Hf Hf Hf Hf O O O O O Hf O O O O O O O Hf O Hf O Hf O Hf O O Hf O Hf O Hf O O O Hf O O O O Hf O O O O O Hf O Hf Hf O O O Hf O Hf O O O O Hf O Hf O O O O Sc O Sc Sc O O Sc O Sc O O Sc O O O O O Al Al O", "tags": "01110110011110011111010011011001010100000110011000001100011110110000110111122212122222121112121122212221112212111122212212121121121111112222212111111111111111111111", "positions_angstrom": [[8.967, 6.445, 8.436], [7.302, 1.148, 12.887], [1.294, 3.481, 12.247], [4.97, 6.83, 9.989], [9.405, 0.626, 8.323], [7.359, 3.938, 16.295], [9.122, 4.842, 10.498], [9.169, 3.607, 6.568], [5.308, 5.463, 5.609], [5.321, 2.934, 13.543], [7.925, 8.941, 12.624], [7.663, 7.407, 12.124], [5.772, 0.629, 15.145], [7.286, 8.563, 8.2], [1.901, 3.538, 7.849], [0.735, 0.464, 12.299], [8.449, 0.286, 10.723], [2.052, 4.358, 9.252], [9.651, 10.398, 9.749], [2.819, 9.517, 9.973], [4.008, 9.13, 7.689], [3.644, 4.689, 9.377], [6.119, 5.39, 8.041], [0.86, 5.498, 9.11], [3.863, 0.657, 11.716], [6.086, 10.143, 11.102], [3.455, 10.267, 8.685], [7.672, 3.761, 12.481], [3.182, 9.684, 11.536], [6.698, 5.622, 6.49], [3.082, 10.198, 5.527], [0.409, 0.348, 10.699], [2.336, 0.606, 7.861], [7.48, 10.355, 11.93], [7.866, 4.524, 6.142], [1.481, 1.892, 12.541], [9.377, 0.523, 6.696], [7.292, 7.122, 6.134], [1.704, 3.716, 6.247], [3.676, 7.601, 5.394], [1.979, 0.696, 6.266], [1.859, 9.713, 12.518], [6.144, 6.976, 12.431], [3.804, 6.419, 7.573], [4.608, 0.813, 9.207], [7.155, 0.398, 15.968], [5.885, 2.319, 11.062], [8.884, 2.026, 6.243], [8.414, 7.812, 9.111], [9.402, 3.874, 8.153], [4.685, 5.792, 8.765], [0.396, 0.261, 6.118], [10.327, 4.078, 12.621], [2.343, 4.046, 13.362], [2.661, 4.949, 5.684], [9.754, 5.168, 9.058], [0.123, 4.007, 5.885], [8.65, 6.22, 12.706], [6.545, 2.578, 12.573], [4.048, 8.439, 12.022], [7.777, 7.418, 10.52], [7.172, 8.71, 6.566], [8.922, 4.708, 12.083], [1.668, 3.65, 10.672], [8.358, 9.813, 6.197], [4.127, 9.036, 6.073], [3.829, 6.07, 5.991], [2.122, 2.226, 5.69], [4.756, 7.022, 11.594], [5.158, 0.926, 10.727], [5.762, 9.239, 5.9], [9.676, 8.807, 9.408], [7.346, 9.565, 20.008], [7.548, 3.007, 18.214], [6.715, 1.097, 17.452], [3.853, 9.401, 22.072], [0.352, 5.52, 23.552], [2.1, 1.565, 23.175], [3.804, 8.21, 18.165], [7.349, 4.157, 22.082], [5.576, 5.648, 19.438], [2.102, 6.817, 23.18], [9.091, 5.568, 21.6], [7.353, 7.965, 23.606], [9.089, 0.317, 21.588], [0.351, 7.963, 23.602], [3.896, 9.585, 19.97], [0.351, 4.154, 22.077], [5.533, 9.292, 17.963], [0.324, 7.059, 19.612], [7.231, 1.643, 19.77], [5.604, 8.287, 21.791], [5.282, 6.679, 17.603], [2.1, 5.566, 21.596], [9.276, 6.909, 17.511], [2.205, 9.052, 14.792], [7.349, 2.712, 23.604], [7.351, 9.403, 22.072], [9.098, 3.041, 21.788], [9.151, 5.826, 19.449], [9.1, 8.287, 21.788], [0.35, 9.402, 22.073], [7.346, 0.27, 23.546], [3.769, 4.272, 19.93], [7.355, 7.954, 17.399], [8.987, 9.376, 18.062], [9.097, 1.567, 23.174], [5.599, 3.041, 21.79], [2.229, 0.345, 19.498], [5.602, 5.569, 21.598], [7.338, 9.292, 15.989], [3.864, 5.191, 15.248], [0.38, 3.087, 17.451], [0.572, 1.874, 15.98], [3.852, 0.267, 23.545], [2.103, 3.038, 21.785], [0.351, 2.71, 23.597], [8.93, 0.299, 19.461], [5.598, 0.318, 21.586], [3.852, 7.962, 23.602], [7.354, 4.353, 19.877], [2.101, 8.288, 21.788], [7.301, 6.81, 19.271], [5.603, 6.816, 23.184], [4.127, 1.219, 18.677], [3.637, 3.093, 18.174], [5.599, 1.563, 23.175], [0.291, 4.721, 15.967], [5.491, 4.064, 18.023], [0.343, 0.27, 23.544], [5.796, 0.23, 19.418], [0.369, 4.496, 19.949], [1.955, 5.769, 19.489], [3.054, 0.41, 14.685], [1.757, 2.105, 18.675], [0.341, 10.0, 19.867], [7.348, 5.52, 23.562], [9.1, 6.818, 23.184], [3.848, 2.71, 23.604], [3.851, 4.154, 22.079], [2.098, 0.315, 21.592], [9.168, 4.369, 17.989], [3.851, 5.52, 23.554], [2.156, 9.531, 18.07], [0.278, 8.47, 18.042], [10.21, 0.27, 13.475], [5.744, 5.2, 16.172], [3.575, 2.362, 14.275], [3.785, 2.439, 16.261], [8.551, 1.034, 15.556], [8.86, 5.332, 16.19], [2.136, 4.446, 17.787], [1.979, 5.736, 16.146], [3.791, 6.818, 19.665], [7.236, 6.538, 15.916], [4.325, 0.324, 16.334], [3.821, 5.886, 12.168], [9.381, 1.924, 18.328], [3.642, 8.798, 16.105], [2.116, 6.967, 14.383], [0.555, 9.471, 15.765], [3.128, 5.639, 13.694], [10.18, 0.534, 15.251], [2.025, 7.016, 17.655]]}, "structure_after_r2SCAN": {"cell_angstrom": [10.5, 10.5, 29.0], "elements": "O O Si O O O O Si O O O Si O O O Si O Si Si O O O O O O O Si O Si Si O O O Si O O Si O Si O Si O O O O Si O O Si O Si O O O O Si O O Si O O Si Si O O Si Si O Si Si O O O Hf O Hf O Hf Hf Hf Hf Hf O O O O O Hf O O O O O O O Hf O Hf O Hf O Hf O O Hf O Hf O Hf O O O Hf O O O O Hf O O O O O Hf O Hf Hf O O O Hf O Hf O O O O Hf O Hf O O O O Sc O Sc Sc O O Sc O Sc O O Sc O O O O O Al Al O", "tags": "01110110011110011111010011011001010100000110011000001100011110110000110111122212122222121112121122212221112212111122212212121121121111112222212111111111111111111111", "positions_angstrom": [[8.967, 6.445, 8.436], [7.333, 1.156, 12.812], [1.248, 3.29, 12.163], [4.973, 6.819, 9.989], [9.405, 0.626, 8.323], [7.018, 3.375, 16.049], [9.093, 4.847, 10.477], [9.169, 3.607, 6.568], [5.308, 5.463, 5.609], [5.393, 2.935, 13.609], [7.831, 8.903, 12.665], [7.654, 7.37, 12.132], [5.364, 0.341, 14.718], [7.286, 8.563, 8.2], [1.901, 3.538, 7.849], [0.653, 0.269, 12.202], [8.436, 0.154, 10.69], [2.039, 4.335, 9.254], [9.641, 10.337, 9.699], [2.869, 9.494, 9.971], [4.008, 9.13, 7.689], [3.626, 4.696, 9.379], [6.119, 5.39, 8.041], [0.86, 5.498, 9.11], [3.85, 0.588, 11.786], [6.059, 10.137, 11.1], [3.455, 10.267, 8.685], [7.672, 3.771, 12.454], [3.178, 9.59, 11.546], [6.698, 5.622, 6.49], [3.082, 10.198, 5.527], [0.414, 0.261, 10.593], [2.336, 0.606, 7.861], [7.465, 10.311, 11.92], [7.866, 4.524, 6.142], [1.32, 1.703, 12.478], [9.377, 0.523, 6.696], [7.292, 7.122, 6.134], [1.704, 3.716, 6.247], [3.676, 7.601, 5.394], [1.979, 0.696, 6.266], [1.775, 9.521, 12.383], [6.156, 6.868, 12.403], [3.804, 6.419, 7.573], [4.608, 0.813, 9.207], [6.705, -0.069, 15.622], [5.81, 2.32, 11.099], [8.884, 2.026, 6.243], [8.414, 7.812, 9.111], [9.402, 3.874, 8.153], [4.685, 5.792, 8.765], [0.396, 0.261, 6.118], [10.318, 3.986, 12.543], [2.353, 3.797, 13.195], [2.661, 4.949, 5.684], [9.754, 5.168, 9.058], [0.123, 4.007, 5.885], [8.682, 6.202, 12.687], [6.56, 2.586, 12.572], [4.055, 8.359, 12.036], [7.799, 7.457, 10.533], [7.172, 8.71, 6.566], [8.941, 4.69, 12.059], [1.616, 3.502, 10.584], [8.358, 9.813, 6.197], [4.127, 9.036, 6.073], [3.829, 6.07, 5.991], [2.122, 2.226, 5.69], [4.757, 6.941, 11.602], [5.128, 0.911, 10.742], [5.762, 9.239, 5.9], [9.709, 8.765, 9.324], [6.898, 9.031, 19.742], [7.102, 2.502, 17.957], [6.185, 0.604, 17.074], [3.401, 8.851, 21.807], [-0.1, 4.97, 23.287], [1.648, 1.015, 22.91], [3.365, 7.664, 17.934], [6.897, 3.607, 21.817], [5.159, 5.134, 19.181], [1.65, 6.267, 22.915], [8.639, 5.018, 21.336], [6.901, 7.415, 23.342], [8.637, -0.233, 21.324], [-0.101, 7.413, 23.338], [3.429, 9.046, 19.717], [-0.101, 3.604, 21.812], [5.082, 8.777, 17.759], [-0.105, 6.525, 19.359], [6.753, 1.096, 19.454], [5.152, 7.737, 21.526], [4.912, 6.209, 17.39], [1.648, 5.016, 21.332], [8.836, 6.42, 17.258], [1.868, 8.635, 14.603], [6.896, 2.162, 23.34], [6.898, 8.853, 21.807], [8.646, 2.491, 21.524], [8.708, 5.331, 19.202], [8.648, 7.737, 21.523], [-0.102, 8.852, 21.809], [6.893, -0.28, 23.282], [3.357, 3.714, 19.67], [6.866, 7.449, 17.118], [8.506, 8.886, 17.74], [8.645, 1.017, 22.91], [5.147, 2.491, 21.526], [1.774, -0.195, 19.227], [5.15, 5.019, 21.334], [6.636, 8.817, 15.693], [3.544, 4.925, 15.176], [-0.051, 2.614, 17.298], [0.147, 1.356, 15.884], [3.4, -0.283, 23.28], [1.65, 2.488, 21.521], [-0.101, 2.16, 23.333], [8.477, -0.238, 19.185], [5.146, -0.232, 21.322], [3.399, 7.412, 23.338], [6.908, 3.828, 19.632], [1.649, 7.738, 21.523], [6.885, 6.306, 19.023], [5.15, 6.266, 22.92], [3.68, 0.648, 18.363], [3.231, 2.566, 17.919], [5.147, 1.013, 22.91], [-0.131, 4.206, 15.762], [5.094, 3.572, 17.775], [-0.109, -0.28, 23.28], [5.328, -0.316, 19.209], [-0.052, 3.936, 19.659], [1.52, 5.226, 19.221], [2.784, -0.05, 14.591], [1.356, 1.602, 18.462], [-0.124, 9.462, 19.584], [6.896, 4.97, 23.298], [8.648, 6.268, 22.919], [3.396, 2.16, 23.34], [3.399, 3.604, 21.814], [1.646, -0.235, 21.327], [8.721, 3.876, 17.773], [3.399, 4.97, 23.289], [1.694, 8.979, 17.825], [-0.181, 7.94, 17.769], [10.068, -0.051, 13.291], [5.386, 4.623, 15.905], [3.828, 1.718, 14.107], [3.579, 2.002, 16.033], [8.169, 0.389, 15.275], [8.462, 4.826, 15.963], [1.752, 3.924, 17.512], [1.574, 5.219, 15.863], [3.343, 6.263, 19.417], [6.826, 6.012, 15.659], [4.058, -0.22, 16.21], [3.828, 5.789, 12.142], [8.922, 1.416, 18.103], [3.28, 8.318, 15.915], [1.81, 6.6, 14.15], [0.168, 8.964, 15.536], [3.006, 5.387, 13.565], [9.843, 0.04, 15.068], [1.586, 6.476, 17.393]]}, "run_times": ["melt and quench of 2 cells with the learned potential PET-MAD, 64 runs (164 atoms): 2,057 to 5,938 s each on 4 vCPUs (AMD EPYC, Intel Xeon).", "r²SCAN relaxation, 128 runs (164 atoms): 103 to 852 s each on 16 vCPUs (AMD EPYC, Intel Xeon).", "HSE06 single point, 4 runs (164 atoms): 403 to 654 s each on 16 vCPUs (AMD EPYC)."]}